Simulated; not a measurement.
{"formula": "BaAl2O4", "space_group": "P6_322", "property": "band gap", "method": {"name": "HSE06, without phonons or spin–orbit coupling, but for the values that name the coupling", "program": "dft"}, "notes": ["HSE06's band edges were sought on its k-mesh, at points where the ground state's bands lie at or near their edges, and where its own levels pointed to a narrower gap. So a place that symmetry doesn't fix is usually taken from those bands, and is only rough.", "Coordinates of k are in the reciprocal axes of the conventional cell."], "structure": {"cell": {"a": 5.204, "c": 8.895}, "sites": [["Ba", "2b", 0, 0, 0.25], ["Al", "4f", "1/3", "2/3", 0.0541], ["O", "2c", "1/3", "2/3", 0.25], ["O", "6g", 0.6464, 0, 0]], "relaxed_in": "r²SCAN", "starting_structure": "a calculated one from the Materials Project"}, "values": {"band_gap_eV": 5.61, "gap_type": "indirect", "valence_top_at": "K", "conduction_bottom_at": "Γ", "least_direct_gap_eV": 5.76, "least_direct_gap_at": "near k = (0, 0, 0.08)", "band_gap_with_spin_orbit_eV": 5.61}, "measured": ["Measured on BaAl2O4 (P63): band gap 5.8 eV (approximate)."], "ground_state": {"method": "r²SCAN", "program": "dft", "energy_above_hull_meV_per_atom": 0, "band_gap_eV": 4.54, "magnetic_order": "none"}, "notes_on_the_results": {"notes": ["Spin–orbit coupling doesn't change the gap in r²SCAN on this structure, and so is taken not to change HSE06's.", "The remaining notes are on the crystal's structure and ground state.", "The crystal's relaxation began in space group C2 with 14 atoms in the primitive cell, and ended within 0.03 Å of the higher symmetry of space group P6_322."], "on_the_method": {"known_error": "In our tests on crystals other than halides to which it gave 4 to 6 eV, HSE06 missed 14 measured band gaps by 0.4 eV on average, nearly always too narrow, and 28 edges of absorption by as much, either way."}}, "run_times": {"this_property": ["HSE06 single point with band energies (14 atoms, 24 k-points, bands at 5 k-points): 18 s on 16 vCPUs (AMD EPYC).", "r²SCAN+SOC single point with band energies (14 atoms, 50 k-points, with a search for the band edges over many further k-points): 41 s on 16 vCPUs (AMD EPYC).", "Together these used 16 vCPU-minutes.", "Of these, the runs added for a study of the band edges with spin–orbit coupling (methods run: r²SCAN+SOC) used 11 vCPU-minutes.", "A calculation may also rest on runs that weren't added for it."]}}